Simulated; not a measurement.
{"material": "amorphous Ti₆₈Zn₁₈Ta₈Al₆ oxide", "family": "optical oxide films and glasses", "design": {"base": "Ti", "second": "Ta", "second_percent": 8, "third": "Al", "third_percent": 6, "fourth": "Zn", "fourth_percent": 18}, "nominal_atomic_percent": {"Al": 2.12, "O": 64.66, "Ta": 2.83, "Ti": 24.03, "Zn": 6.36}, "method": "One cell of this glass, which learned potentials quenched from the melt and DFT then relaxed. One cell's values scatter about the glass's. Springs kept the hot anions from pairing. So fast a quench leaves more disorder than a real glass has, and the composition may really crystallise or unmix. VASP then calculated the cells in r²SCAN+rVV10 at one k-point, without spin. A cell counts as relaxed if no force is over 0.15 eV/Å. A learned potential proposes how the ions follow a strain or a field, and directions in which it slides are pinned. That can leave one cell's modulus a fifth too high. The moduli are Voigt's averages, an upper bound. Neighbours are counted within 1.32 times the cation's usual distance to its three nearest anions, and their means are over the cations. The mean bond length averages each kind of bond's median. The formation energy is from the elements' crystals and molecules, whose runs had their own cutoff and k-meshes, with no correction. The electrons' responses are plain r²SCAN's. The spectrum is of independent electrons on a finer mesh, with the empty bands raised by HSE06's shift. Tauc's line is fitted where α is 30,000 to 200,000 per cm, and no gap is given where it ends well below the cells' lowest transitions. The index is at 633 nm, from ε∞ in a finite field, with that spectrum's dispersion.", "check_against_measurements": {"summary": "Against measurements on dense films and bulk glasses of oxides and oxynitrides, this method's mean error, and its root-mean-square error in a change, were: density 1% low and 5% (45 cases); Young's modulus 18% low and 21% (29 cases); index 1% high and 3% (34 cases); dielectric constant κ 3% low and 37% (76 cases); Tauc gap 13% low and 23% (31 cases, and 1 with no value). Over amorphous materials of all sorts, they were 1% high and 2% for 50 bond lengths, and 1% high and 13% for 53 coordination numbers. No formation energy or thermal conductivity was compared.", "properties": {"density": {"bar": "met", "least_change_taken_as_resolved": "12%"}, "Young's modulus": {"bar": "missed, with an error in a change of 21% (23% among films), against a bar of 11% and 64% for predicting no change", "least_change_taken_as_resolved": "26%"}, "refractive index": {"bar": "missed, with an error in a change of 4.1% among films, against a bar of 3.5% and 19% for predicting no change", "least_change_taken_as_resolved": "7%"}, "dielectric constant κ": {"bar": "missed, with an error in a change of 37% (45% among films), against a bar of 15% and 90% for predicting no change", "least_change_taken_as_resolved": "57%"}, "Tauc gap": {"bar": "missed, with an error in a change of 23%, against a bar of 9% and 39% for predicting no change", "least_change_taken_as_resolved": "26%"}, "mean bond length": {"bar": "missed, with an error in a change of 2.7% among films, against a bar of 2% and 22% for predicting no change", "least_change_taken_as_resolved": "4%"}, "mean coordination number": {"bar": "missed, with an error in a change of 13% (15% among films), against a bar of 10% and 69% for predicting no change", "least_change_taken_as_resolved": "17%"}}}, "atoms_in_the_cell": {"Al": 2, "O": 65, "Ta": 2, "Ti": 25, "Zn": 7}, "density_g_per_cm3": 4.581, "youngs_modulus_gpa": 123.926, "mean_coordination": 5.472, "mean_bond_length_angstrom": 1.95, "formation_energy_ev_per_atom": -3.044, "static_dielectric_constant": 30.727, "refractive_index": 2.333, "tauc_gap_ev": 4.17, "bulk_modulus_gpa": 118.98, "shear_modulus_gpa": 46.715, "electronic_dielectric_constant": 5.142, "hse06_gap_between_levels_at_gamma_ev": 4.196, "failures": [], "structure_from_the_learned_potential": {"cubic_cell_side_angstrom": 10.403, "positions_angstrom": {"Al": [[5.893, 6.566, 9.461], [3.296, 0.322, 0.582]], "O": [[0.284, 3.8, 6.408], [6.543, 9.788, 7.798], [2.704, 8.233, 4.507], [2.461, 9.847, 7.911], [10.046, 7.181, 0.829], [4.366, 0.463, 6.571], [4.728, 5.684, 0.099], [3.53, 1.382, 2.101], [8.92, 0.482, 3.324], [1.71, 5.727, 5.463], [8.505, 4.169, 7.749], [9.706, 4.24, 0.257], [8.158, 5.659, 1.893], [10.024, 2.047, 4.834], [4.691, 5.31, 5.552], [8.049, 8.921, 2.135], [2.487, 6.748, 10.177], [7.995, 5.028, 5.309], [0.29, 8.151, 5.827], [7.404, 0.099, 10.131], [0.882, 1.223, 7.289], [7.263, 5.383, 9.838], [9.992, 4.276, 3.031], [2.008, 1.197, 10.044], [1.928, 2.873, 3.913], [7.93, 7.604, 7.043], [6.232, 3.304, 6.628], [8.401, 1.67, 6.78], [1.301, 8.905, 9.764], [4.719, 7.01, 2.338], [3.138, 5.475, 7.988], [7.677, 2.751, 4.459], [2.316, 9.459, 1.609], [6.466, 0.27, 4.91], [4.805, 7.759, 8.576], [6.373, 0.8, 2.114], [6.658, 7.989, 10.216], [6.191, 5.19, 3.467], [7.139, 2.861, 9.688], [9.88, 10.2, 0.78], [4.886, 0.883, 10.124], [0.806, 2.206, 1.698], [1.619, 4.493, 0.996], [2.832, 3.143, 6.385], [3.539, 4.538, 2.889], [5.116, 8.187, 5.902], [4.943, 2.636, 4.29], [4.398, 9.793, 3.622], [2.92, 7.727, 7.038], [6.122, 3.709, 1.411], [1.464, 6.484, 2.606], [7.173, 7.723, 4.291], [9.967, 1.722, 9.36], [1.495, 3.948, 8.932], [0.269, 6.429, 7.868], [2.133, 0.365, 5.15], [4.864, 3.325, 8.731], [9.552, 6.933, 3.823], [8.535, 2.315, 1.605], [0.357, 8.941, 3.16], [3.691, 3.458, 0.57], [8.588, 9.557, 5.512], [3.986, 9.17, 10.251], [9.709, 9.553, 8.244], [5.904, 5.754, 7.839]], "Ta": [[1.386, 2.062, 5.747], [1.172, 7.206, 4.374]], "Ti": [[4.953, 5.171, 1.994], [1.32, 5.091, 7.348], [0.567, 2.892, 10.209], [5.3, 2.635, 10.346], [0.932, 0.199, 8.866], [5.281, 0.912, 3.521], [7.845, 4.127, 0.666], [5.854, 9.541, 9.508], [8.069, 0.399, 1.461], [2.546, 2.989, 2.181], [7.891, 6.061, 3.833], [8.145, 0.994, 5.056], [8.853, 3.478, 6.147], [2.978, 4.967, 9.88], [2.903, 8.18, 8.874], [9.702, 7.989, 7.308], [8.958, 8.869, 3.724], [9.835, 2.487, 2.928], [3.301, 9.555, 6.189], [6.892, 8.858, 6.23], [0.509, 8.854, 1.106], [0.123, 5.506, 1.678], [4.454, 6.52, 6.885], [6.765, 4.107, 8.256], [6.113, 3.869, 4.858]], "Zn": [[4.464, 2.298, 7.081], [3.089, 4.415, 4.809], [8.114, 7.397, 0.866], [8.411, 0.726, 8.51], [2.354, 9.992, 3.423], [3.331, 7.742, 1.308], [5.134, 7.993, 3.898]]}}, "structure_relaxed_by_dft": {"cubic_cell_side_angstrom": 10.408, "positions_angstrom": {"Al": [[5.838, 6.518, 9.532], [3.221, 0.327, 0.514]], "O": [[0.248, 3.88, 6.441], [6.472, 9.732, 7.858], [2.827, 8.361, 4.385], [2.109, 9.694, 7.87], [10.048, 7.206, 0.812], [4.081, 0.296, 6.509], [4.698, 5.575, 0.141], [3.31, 1.392, 2.039], [9.008, 0.407, 3.394], [1.798, 5.786, 5.419], [8.601, 4.25, 7.929], [9.696, 4.307, 0.26], [8.183, 5.722, 1.932], [9.842, 2.229, 4.862], [4.721, 5.114, 5.656], [8.174, 8.964, 2.02], [2.501, 6.79, 10.202], [8.073, 4.747, 5.15], [0.7, 8.453, 5.836], [7.379, 0.089, 10.195], [0.848, 1.24, 7.279], [7.226, 5.377, 9.96], [10.007, 4.411, 2.997], [1.968, 1.197, 9.944], [1.713, 2.936, 3.831], [8.044, 7.55, 7.022], [6.584, 3.379, 6.646], [8.429, 1.618, 6.846], [1.238, 8.897, 9.806], [4.708, 7.052, 2.356], [3.12, 5.517, 8.007], [7.273, 2.312, 4.389], [2.364, 9.433, 1.59], [6.608, 10.398, 5.12], [4.76, 7.645, 8.609], [6.496, 0.869, 2.215], [6.556, 7.973, 10.294], [6.228, 5.171, 3.537], [7.193, 2.857, 9.784], [9.975, 10.351, 0.703], [4.925, 0.878, 10.334], [0.794, 2.303, 1.573], [1.641, 4.58, 0.954], [2.773, 3.121, 6.358], [3.595, 4.49, 2.86], [5.414, 7.84, 5.842], [4.801, 2.579, 4.486], [4.645, 9.957, 3.569], [3.073, 7.774, 6.93], [6.076, 3.695, 1.443], [1.525, 6.552, 2.571], [7.295, 7.7, 4.088], [9.896, 1.791, 9.312], [1.429, 4.051, 8.897], [0.331, 6.61, 7.717], [1.901, 0.472, 4.959], [5.006, 3.107, 8.599], [9.644, 6.937, 4.138], [8.599, 2.396, 1.719], [0.348, 8.85, 3.106], [3.579, 3.346, 0.396], [8.759, 9.43, 5.583], [3.868, 9.313, 9.96], [9.598, 9.579, 8.246], [5.936, 5.705, 7.908]], "Ta": [[1.263, 2.135, 5.748], [1.257, 7.308, 4.36]], "Ti": [[5.011, 5.238, 2.074], [1.308, 5.198, 7.28], [0.52, 2.956, 10.123], [5.261, 2.634, 10.36], [0.779, 0.19, 8.937], [5.641, 1.011, 3.826], [7.828, 4.045, 0.743], [5.797, 9.513, 9.548], [8.09, 0.43, 1.493], [2.51, 3.02, 2.109], [8.017, 6.008, 3.798], [8.291, 0.906, 5.122], [8.778, 3.48, 6.354], [2.919, 5.001, 9.873], [2.857, 8.153, 8.831], [9.753, 8.194, 7.105], [8.977, 8.853, 3.686], [9.981, 2.626, 2.952], [2.799, 9.555, 6.141], [6.908, 8.796, 6.293], [0.488, 8.937, 1.117], [0.136, 5.56, 1.579], [4.522, 6.484, 6.89], [6.815, 4.115, 8.343], [6.112, 3.835, 4.916]], "Zn": [[4.28, 2.106, 7.104], [3.109, 4.362, 4.785], [8.106, 7.395, 0.8], [8.297, 0.742, 8.592], [2.701, 10.262, 3.32], [3.046, 7.539, 1.548], [5.236, 8.125, 3.856]]}}, "run_times": ["melt and quench on the learned potential PET-MAD-S 1.6 (with VASP's single points, to correct its pressure), 6 runs (97 to 102 atoms): 3,741 to 7,690 s each on 4 vCPUs (AMD EPYC, Intel Xeon).", "r²SCAN+rVV10 relaxation in VASP, 6 runs (97 to 102 atoms): 758 to 8,422 s each on 16 vCPUs (AMD EPYC, Intel Xeon).", "r²SCAN response to a field in VASP, 4 runs (99 to 102 atoms): 1,985 to 2,525 s each on 16 vCPUs (AMD EPYC).", "r²SCAN+rVV10 force constants in VASP, 4 runs (99 to 102 atoms): 1,220 to 1,555 s each on 16 vCPUs (AMD EPYC, Intel Xeon).", "r²SCAN+rVV10 elastic constants in VASP, 6 runs (97 to 102 atoms): 2,655 to 5,785 s each on 16 vCPUs (AMD EPYC).", "HSE06 levels in VASP, 4 runs (99 to 102 atoms): 315 to 459 s each on 16 vCPUs (AMD EPYC).", "r²SCAN optical spectrum in VASP, 4 runs (99 to 102 atoms): 582 to 1,500 s each on 16 vCPUs (AMD EPYC, Intel Xeon)."]}